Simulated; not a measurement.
{"formula": "Mo3AlB4", "space_group": "Pmmm", "property": "electric field gradients and quadrupole couplings", "method": {"name": "r²SCAN", "program": "dft", "known_error": "In our tests on 74 crystals, 83 quadrupole couplings of various elements lay typically 10% from the measured ones, and within 25% four times in five, though small ones can be far off."}, "notes": ["The gradients are for atoms at rest. Vzz is the tensor's principal value of largest size. A coupling is the size of eQVzz/h, for the isotope's tabulated quadrupole moment Q (Stone, IAEA, INDC(NDS)-0833, 2021). A site's number counts its element's sites in the structure's order."], "values": {"sites": {"Mo1": {"Vzz_1e21_V_per_m2": 5.2, "asymmetry": 0.07, "isotope": "95Mo", "quadrupole_coupling_size_MHz": 2.77, "highest_NQR_line_MHz": 0.829}, "Mo2": {"Vzz_1e21_V_per_m2": -2.2, "asymmetry": 0.64, "isotope": "95Mo", "quadrupole_coupling_size_MHz": 1.17, "highest_NQR_line_MHz": 0.329}, "Al": {"Vzz_1e21_V_per_m2": -0.23, "asymmetry": 0.54, "Vzz_axis": "along c (towards a neighbouring B)", "isotope": "27Al", "quadrupole_coupling_size_MHz": 0.804, "highest_NQR_line_MHz": 0.229}, "B1": {"Vzz_1e21_V_per_m2": 0.54, "asymmetry": 0.13, "isotope": "11B", "quadrupole_coupling_size_MHz": 0.534, "highest_NQR_line_MHz": 0.268}, "B2": {"Vzz_1e21_V_per_m2": 0.28, "asymmetry": 0.58, "isotope": "11B", "quadrupole_coupling_size_MHz": 0.28, "highest_NQR_line_MHz": 0.148}}}, "structure": {"cell": {"a": 3.078, "b": 3.155, "c": 8.364}, "sites": [["Mo", "1a", 0, 0, 0], ["Mo", "2s", 0.5, 0, 0.3024], ["Al", "1g", 0, 0.5, 0.5], ["B", "2r", 0, 0.5, 0.2222], ["B", "2t", 0.5, 0.5, 0.108]], "relaxed_in": "r²SCAN", "starting_structure": "a calculated one from the Open Quantum Materials Database"}, "ground_state": {"method": "r²SCAN", "program": "dft", "energy_above_hull_meV_per_atom": 38, "magnetic_order": "none"}, "notes_on_the_results": {"notes": ["By Löwdin's projections, Al's p orbital along the axis of Vzz holds 0.63 electrons, and the two across it 0.72 each on average. These counts move charge from anions to cations, so they compare only between sites with like neighbours, and to about 0.03 electron. In our tests an imbalance of under 0.2 electron followed the gradient poorly.", "At Mo1, Mo2, B1 and B2, a coarser mesh of k-points may change the gradient by up to a quarter, or by 0.04 × 10²¹ V/m² where it is small."]}, "run_times": {"this_property": ["r²SCAN single point with electric field gradients, 2 runs (8 atoms): 7 s (2,250 k-points) and 11 s (4,788 k-points) on 16 vCPUs (AMD EPYC).", "r²SCAN single point (8 atoms, 1,056 k-points): 16 s on 4 vCPUs (AMD EPYC).", "Together these used 5.9 vCPU-minutes."]}}